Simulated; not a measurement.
{"material": "IrO₂ on GaAs(001)", "family": "semiconductors under one contact", "design": {"semiconductor": "GaAs", "face": "(001)", "contact": "IrO2"}, "name": "IrO₂ on GaAs(001)", "semiconductor": "GaAs", "semiconductor_face": "(001)", "contact": "IrO2", "contact_structure": "rutile type", "contact_space_group": "P4_2/mnm", "spin": "none, so any magnetic order is left out", "terminating_element": null, "segregated_element": null, "method": "Periodic cells of alternating semiconductor and contact, each with two interfaces and its own orientation of the contact, which takes the strain. The learned potential PET-MAD chose each cell's endings and arrangement. Our DFT code then relaxed all but the semiconductor's middle in r²SCAN (PAW, 480 eV). A barrier joins r²SCAN's Fermi level to the bulk's HSE06 band edges through the electrostatic potential in that middle, with spin–orbit coupling in the valence edge. It and the interface energy are means of the cell's two interfaces. The interface energy is against the bulk semiconductor and the strained contact, whose strain energy is the learned potential's, at the chemical potentials given, and against the pure element for any added atoms. A relaxation has settled once its forces are under 0.12 eV/Å and the next step promises under 0.03 eV, or once they are under 0.35 eV/Å and two steps have gained under 0.03 eV.", "check_against_measurements": {"summary": "The calculated electron barriers were compared with 84 published values, for cleanly laid metals and a few silicides on 16 semiconductors, and their difference between two semiconductors under one contact was 0.42 eV off (root mean square), or 0.38 eV without two partly finished cases. Diamond, SiC, GaN and ZnO were then set aside, as their barriers had been 0.6 to 1.2 eV off in separate checks of changing the contact, and on the other eleven it was 0.30 eV off, against 0.58 eV for predicting none, with barriers that were 0.16 eV too low on average, and nearly 0.4 eV on ZnS, ZnTe and CdTe. The difference between two contacts on one III–V crystal was worse than predicting none, and so was that between two nitrides or other such compounds on Si or Ge. On Ge, counting a later comparison, six of the seven contacts that were calculated under 0.35 eV measure 0.49 to 0.60. The ordered alloys, InAs, GaSb, AlSb, AlP, BP, BAs, BeTe, CdSe, the polar faces of CdS, compound contacts on any of these but Si and Ge, hole barriers, interface energies and the effect of changing the face are unchecked.", "properties": {"electron barrier": {"bar": "missed, with an error in a change of 0.42 eV, against a bar of 0.40 and 1.50 for predicting no change, once two partly finished cases are counted", "least_change_taken_as_resolved": "0.45 eV"}}, "failed": {"a barrier's change between two contacts on one III–V crystal": "an error in a change of 0.22 eV, against a bar of 0.40 and 0.17 for predicting no change", "a barrier's change between two nitrides or other such compounds on Si or Ge": "an error in a change of 0.36 eV, against a bar of 0.40 and 0.26 for predicting no change"}}, "notes": ["arsenic's chemical potential is against its layers as r²SCAN relaxed them, which lie much further apart than in grey arsenic", "every interface is clean and at 0 K; the search lets the outer 3 to 4 Å of each crystal mix, which for a reactive metal can take up most or all of the contact, as that may be only 11 Å thick", "the search is short and can miss the lowest arrangement, and the barriers have no image lowering or band bending", "the k-mesh is shifted to leave out the zone's centre, so states at a band's very edge aren't sampled; a negative barrier means that the Fermi level lies in the band, and its size is rough", "VASP supplied the band edges' small steps from the k-mesh to the true extrema, and the spin–orbit shift"], "caution": "Some of these results are doubtful; see the notes after them.", "electron_barrier_eV": 0.97, "hole_barrier_eV": 0.25, "hse06_band_gap_eV": 1.23, "interface_energy_J_per_m2": -1.28, "values_are": "means over the cells", "cells_without_a_result": 0, "barrier_standard_error_eV": 0.23, "barrier_standard_error_is": "from the difference between a cell's two interfaces", "chemical_potentials_against_the_elements_eV": {"Ga": -0.45, "As": -0.45, "Ir": -1.42, "O": -0.71}, "cells": [{"contact_face": "(110)", "contact_strains_percent": [0.3, -0.1], "area_angstrom2": 80.4, "formula": "As40Ga45Ir32O75", "electron_barrier_eV": 0.99, "hole_barrier_eV": 0.23, "interface_energy_J_per_m2": -0.84, "rough_electron_barriers_at_the_semiconductors_upper_and_lower_faces_from_the_field_in_its_middle_eV": [1.41, 0.58], "k_mesh": [4, 4, 1], "largest_force_eV_per_angstrom": 0.074, "relaxation_settled": true, "thickest_mixed_layer_angstrom": 2.3, "contact_atoms": 107, "contact_atoms_over_3.6_angstrom_from_the_semiconductors": 56, "structure_from_the_learned_potential": {"lattice_angstrom": [[4.01, 8.019, 0.0], [-8.019, 4.01, 0.0], [-4.461, -1.86, 37.575]], "species": ["O", "O", "O", "O", "O", "O", "O", "O", "Ir", "Ir", "Ir", "Ir", "Ir", "Ir", "Ir", "Ir", "O", "O", "O", "O", "O", "O", "O", "O", "O", "O", "O", "O", "Ga", "Ga", "Ga", "Ga", "Ga", "As", "O", "As", "As", "As", "As", "O", "Ga", "Ga", "Ga", "Ga", "Ga", "As", "As", "As", "As", "As", "Ga", "Ga", "Ga", "Ga", "Ga", "As", "As", "As", "As", "As", "Ga", "Ga", "Ga", "Ga", "Ga", "As", "As", "As", "As", "As", "Ga", "Ga", "Ga", "Ga", "Ga", "As", "As", "As", "As", "As", "Ga", "Ga", "Ga", "Ga", "Ga", "As", "As", "As", "As", "As", "Ga", "Ga", "Ga", "Ga", "Ga", "As", "As", "As", "As", "As", "Ga", "Ga", "Ga", "Ga", "Ga", "As", "As", "As", "O", "As", "O", "As", "Ga", "Ga", "Ga", "Ga", "Ga", "O", "O", "O", "O", "O", "O", "O", "O", "Ir", "O", "O", "O", "Ir", "O", "Ir", "Ir", "O", "Ir", "Ir", "Ir", "Ir", "O", "O", "O", "O", "O", "O", "O", "O", "O", "O", "O", "O", "O", "O", "Ir", "Ir", "Ir", "Ir", "Ir", "Ir", "Ir", "Ir", "O", "O", "O", "O", "O", "O", "O", "O", "O", "O", "O", "O", "O", "O", "O", "O", "Ir", "Ir", "Ir", "Ir", "Ir", "Ir", "Ir", "Ir", "O", "O", "O", "O", "O", "O", "O", "O"], "cartesian_positions_angstrom": [[0.962, 7.421, -14.027], [0.006, 0.409, -14.0], [-1.998, 6.367, -13.966], [-5.025, 5.386, -13.937], [-4.902, 10.028, -12.806], [0.152, 4.992, -12.836], [-1.921, 11.007, -12.824], [-2.891, 3.985, -12.794], [2.475, 7.916, -12.841], [2.02, 4.336, -12.79], [-3.011, 9.358, -12.78], [-0.451, 6.844, -12.757], [-3.472, 5.842, -12.74], [-0.994, 3.353, -12.772], [-4.053, 2.345, -12.751], [-6.547, 4.83, -12.719], [-4.104, 7.698, -12.698], [0.877, 2.684, -12.659], [-1.125, 8.693, -12.635], [-2.149, 1.72, -12.434], [1.088, 7.338, -11.541], [-0.118, 0.248, -11.478], [-4.956, 5.329, -11.436], [-1.866, 6.212, -11.434], [-3.257, 9.668, -10.794], [2.102, 4.759, -10.788], [-1.078, 3.406, -10.805], [-4.16, 2.425, -10.662], [3.043, 6.511, -10.649], [-2.196, 2.003, -10.126], [-4.53, 4.285, -10.012], [-1.288, 5.164, -9.983], [-1.783, 9.657, -9.688], [1.701, 3.656, -9.453], [0.315, 4.749, -8.855], [2.09, 7.946, -8.807], [-1.8, 7.547, -8.595], [-6.095, 3.698, -8.324], [-2.564, 3.821, -8.374], [-5.236, 8.34, -8.269], [-3.789, 8.023, -7.176], [0.094, 7.93, -7.211], [3.844, 8.098, -7.152], [-0.37, 4.182, -7.132], [-4.298, 3.93, -6.739], [-3.988, 1.848, -5.612], [-4.038, 6.062, -5.64], [-3.995, 10.057, -5.724], [-0.012, 2.094, -5.776], [0.011, 6.051, -5.656], [2.005, 6.015, -4.253], [-2.005, 2.005, -4.253], [-2.005, 6.015, -4.253], [-2.005, 10.024, -4.253], [-6.015, 6.015, -4.253], [2.005, 8.019, -2.835], [-2.005, 4.01, -2.835], [-2.005, 8.019, -2.835], [-6.015, 4.01, -2.835], [2.005, 4.01, -2.835], [-4.01, 8.019, -1.418], [4.01, 8.019, -1.418], [0.0, 4.01, -1.418], [0.0, 8.019, -1.418], [-4.01, 4.01, -1.418], [-4.01, 10.024, 0.0], [0.0, 2.005, 0.0], [0.0, 6.015, 0.0], [-4.01, 2.005, 0.0], [-4.01, 6.015, 0.0], [-2.005, 6.015, 1.418], [-2.005, 10.024, 1.418], [-6.015, 6.015, 1.418], [2.005, 6.015, 1.418], [-2.005, 2.005, 1.418], [-2.005, 8.019, 2.835], [-6.015, 4.01, 2.835], [2.005, 4.01, 2.835], [2.005, 8.019, 2.835], [-2.005, 4.01, 2.835], [0.0, 4.01, 4.253], [0.0, 8.019, 4.253], [-4.01, 4.01, 4.253], [-4.01, 8.019, 4.253], [0.0, 0.0, 4.253], [0.019, 6.011, 5.617], [-4.023, 2.007, 5.657], [-4.025, 6.03, 5.672], [-3.98, 10.003, 5.68], [-0.002, 2.01, 5.701], [-1.971, 6.074, 7.024], [2.003, 5.913, 7.057], [-2.052, 2.047, 7.105], [-1.969, 10.015, 7.142], [-6.01, 6.079, 7.172], [1.928, 7.969, 8.398], [-2.053, 4.134, 8.435], [-5.933, 4.002, 8.514], [-1.873, 7.947, 8.581], [1.845, 4.053, 8.614], [-4.032, 11.99, 9.624], [-4.023, 8.097, 9.73], [0.194, 7.717, 10.108], [-3.66, 4.478, 10.28], [-0.658, 4.046, 10.423], [-4.647, 2.362, 10.581], [-0.247, 1.819, 11.108], [-3.902, 10.082, 11.088], [0.476, 9.028, 11.479], [-4.358, 6.478, 11.494], [-2.2, 4.305, 11.574], [0.356, 5.824, 11.753], [-2.029, 1.233, 12.566], [-2.005, 10.675, 12.547], [-6.503, 6.087, 12.641], [2.566, 5.82, 12.82], [-2.638, 5.489, 12.934], [-0.813, 6.236, 13.116], [-6.323, 4.339, 13.329], [2.466, 7.615, 13.365], [0.737, 3.263, 13.941], [-4.571, 8.573, 13.964], [-1.515, 9.553, 13.961], [-2.419, 2.374, 13.973], [1.446, 5.772, 15.141], [-3.4, 5.408, 15.211], [-4.522, 3.778, 15.257], [-1.522, 4.75, 15.254], [-3.575, 10.81, 15.308], [-0.458, 6.424, 15.215], [-5.269, 6.061, 15.205], [-0.89, 2.889, 15.254], [-2.974, 8.962, 15.258], [-2.346, 7.089, 15.212], [0.058, 9.949, 15.253], [-6.407, 4.409, 15.327], [-5.927, 7.91, 15.298], [2.554, 7.474, 15.341], [0.655, 8.093, 15.254], [-0.282, 1.054, 15.319], [-2.425, 2.413, 16.472], [-1.447, 9.435, 16.476], [0.593, 3.385, 16.504], [-4.443, 8.439, 16.513], [-3.453, 5.456, 17.289], [-6.44, 4.448, 17.28], [-0.42, 6.45, 17.194], [2.582, 7.425, 17.278], [-1.312, 4.079, 18.426], [-4.321, 3.076, 18.434], [1.691, 5.078, 18.444], [-3.319, 10.093, 18.455], [-2.433, 2.429, 18.443], [-1.434, 9.444, 18.444], [0.573, 3.426, 18.46], [-4.438, 8.443, 18.467], [-1.929, 5.935, 18.443], [-4.933, 4.934, 18.481], [1.075, 6.935, 18.456], [-3.936, 11.948, 18.485], [-2.55, 7.79, 18.464], [-5.557, 6.788, 18.486], [0.455, 8.792, 18.45], [-0.549, 1.773, 18.476], [-3.412, 5.419, 19.677], [-6.445, 4.418, 19.7], [-0.423, 6.42, 19.667], [2.579, 7.421, 19.7], [-2.442, 2.46, 20.406], [-1.444, 9.475, 20.406], [0.561, 3.464, 20.42], [-4.448, 8.468, 20.425], [-0.319, 1.087, 21.628], [0.689, 8.108, 21.598], [-5.332, 6.099, 21.597], [-2.315, 7.105, 21.608], [2.573, 7.458, 21.663], [-0.423, 6.462, 21.624], [-6.451, 4.449, 21.652], [-3.443, 5.458, 21.619], [-0.933, 2.942, 21.638], [0.067, 9.959, 21.626], [-5.943, 7.953, 21.644], [-2.936, 8.958, 21.643], [-1.55, 4.803, 21.667], [-4.563, 3.797, 21.655], [1.46, 5.8, 21.672], [-3.561, 10.813, 21.688], [-2.429, 2.392, 22.842], [-1.424, 9.431, 22.843], [0.589, 3.393, 22.848], [-4.425, 8.419, 22.869]]}, "structure_relaxed_in_r2scan": {"lattice_angstrom": [[4.01, 8.019, 0.0], [-8.019, 4.01, 0.0], [-4.453, -1.861, 37.568]], "species": ["O", "O", "O", "O", "O", "O", "O", "O", "Ir", "Ir", "Ir", "Ir", "Ir", "Ir", "Ir", "Ir", "O", "O", "O", "O", "O", "O", "O", "O", "O", "O", "O", "O", "Ga", "Ga", "Ga", "Ga", "Ga", "As", "O", "As", "As", "As", "As", "O", "Ga", "Ga", "Ga", "Ga", "Ga", "As", "As", "As", "As", "As", "Ga", "Ga", "Ga", "Ga", "Ga", "As", "As", "As", "As", "As", "Ga", "Ga", "Ga", "Ga", "Ga", "As", "As", "As", "As", "As", "Ga", "Ga", "Ga", "Ga", "Ga", "As", "As", "As", "As", "As", "Ga", "Ga", "Ga", "Ga", "Ga", "As", "As", "As", "As", "As", "Ga", "Ga", "Ga", "Ga", "Ga", "As", "As", "As", "As", "As", "Ga", "Ga", "Ga", "Ga", "Ga", "As", "As", "As", "O", "As", "O", "As", "Ga", "Ga", "Ga", "Ga", "Ga", "O", "O", "O", "O", "O", "O", "O", "O", "Ir", "O", "O", "O", "Ir", "O", "Ir", "Ir", "O", "Ir", "Ir", "Ir", "Ir", "O", "O", "O", "O", "O", "O", "O", "O", "O", "O", "O", "O", "O", "O", "Ir", "Ir", "Ir", "Ir", "Ir", "Ir", "Ir", "Ir", "O", "O", "O", "O", "O", "O", "O", "O", "O", "O", "O", "O", "O", "O", "O", "O", "Ir", "Ir", "Ir", "Ir", "Ir", "Ir", "Ir", "Ir", "O", "O", "O", "O", "O", "O", "O", "O"], "cartesian_positions_angstrom": [[0.959, 7.42, -14.008], [-0.025, 0.395, -13.974], [-2.011, 6.36, -13.954], [-5.039, 5.389, -13.928], [-4.916, 10.025, -12.786], [0.14, 5.009, -12.832], [-1.941, 11.014, -12.816], [-2.908, 3.998, -12.775], [2.453, 7.908, -12.799], [2.005, 4.341, -12.779], [-3.027, 9.358, -12.777], [-0.475, 6.855, -12.766], [-3.495, 5.846, -12.736], [-1.012, 3.366, -12.762], [-4.062, 2.356, -12.741], [-6.565, 4.836, -12.72], [-4.122, 7.702, -12.694], [0.861, 2.69, -12.666], [-1.139, 8.7, -12.657], [-2.164, 1.73, -12.422], [1.009, 7.344, -11.56], [-0.091, 0.26, -11.479], [-4.99, 5.342, -11.441], [-1.894, 6.227, -11.449], [-3.231, 9.662, -10.777], [2.096, 4.785, -10.78], [-1.092, 3.441, -10.784], [-4.156, 2.435, -10.65], [3.094, 6.498, -10.603], [-2.195, 2.035, -10.118], [-4.545, 4.295, -10.023], [-1.299, 5.204, -9.968], [-1.751, 9.643, -9.68], [1.7, 3.692, -9.44], [0.321, 4.767, -8.845], [2.104, 7.968, -8.824], [-1.794, 7.535, -8.6], [-6.086, 3.681, -8.317], [-2.55, 3.815, -8.337], [-5.215, 8.382, -8.281], [-3.789, 8.012, -7.173], [0.112, 7.921, -7.216], [3.848, 8.1, -7.155], [-0.385, 4.179, -7.134], [-4.295, 3.921, -6.73], [-3.99, 1.831, -5.614], [-4.039, 6.063, -5.646], [-3.992, 10.048, -5.729], [-0.009, 2.096, -5.778], [0.015, 6.045, -5.658], [2.005, 6.015, -4.253], [-2.005, 2.005, -4.253], [-2.005, 6.015, -4.253], [-2.005, 10.024, -4.253], [-6.015, 6.015, -4.253], [2.005, 8.019, -2.835], [-2.005, 4.01, -2.835], [-2.005, 8.019, -2.835], [-6.015, 4.01, -2.835], [2.005, 4.01, -2.835], [-4.01, 8.019, -1.418], [4.01, 8.019, -1.418], [0.0, 4.01, -1.418], [0.0, 8.019, -1.418], [-4.01, 4.01, -1.418], [-4.01, 10.024, 0.0], [0.0, 2.005, 0.0], [0.0, 6.015, 0.0], [-4.01, 2.005, 0.0], [-4.01, 6.015, 0.0], [-2.005, 6.015, 1.418], [-2.005, 10.024, 1.418], [-6.015, 6.015, 1.418], [2.005, 6.015, 1.418], [-2.005, 2.005, 1.418], [-2.005, 8.019, 2.835], [-6.015, 4.01, 2.835], [2.005, 4.01, 2.835], [2.005, 8.019, 2.835], [-2.005, 4.01, 2.835], [0.0, 4.01, 4.253], [0.0, 8.019, 4.253], [-4.01, 4.01, 4.253], [-4.01, 8.019, 4.253], [0.0, 0.0, 4.253], [0.02, 6.009, 5.618], [-4.017, 2.005, 5.655], [-4.026, 6.032, 5.654], [-3.959, 10.008, 5.683], [-0.011, 2.014, 5.684], [-1.984, 6.057, 7.011], [2.02, 5.912, 7.037], [-2.044, 2.039, 7.096], [-1.946, 10.027, 7.164], [-6.018, 6.122, 7.123], [1.963, 7.958, 8.381], [-2.09, 4.108, 8.442], [-5.897, 4.084, 8.474], [-1.855, 7.92, 8.57], [1.826, 4.068, 8.599], [-3.99, 12.015, 9.608], [-4.022, 8.081, 9.691], [0.228, 7.625, 10.074], [-3.807, 4.463, 10.224], [-0.738, 4.035, 10.457], [-4.642, 2.228, 10.68], [-0.25, 1.826, 11.114], [-3.793, 10.08, 11.036], [0.533, 8.978, 11.451], [-4.39, 6.489, 11.487], [-2.303, 4.297, 11.532], [0.377, 5.77, 11.762], [-1.995, 1.212, 12.593], [-1.936, 10.716, 12.617], [-6.518, 6.116, 12.659], [2.649, 5.814, 12.767], [-2.634, 5.507, 12.894], [-0.796, 6.228, 13.12], [-6.36, 4.361, 13.34], [2.469, 7.578, 13.356], [0.695, 3.276, 13.976], [-4.559, 8.594, 13.99], [-1.503, 9.53, 14.003], [-2.425, 2.362, 13.998], [1.429, 5.772, 15.214], [-3.409, 5.415, 15.194], [-4.528, 3.773, 15.259], [-1.527, 4.743, 15.262], [-3.573, 10.811, 15.329], [-0.462, 6.42, 15.236], [-5.283, 6.078, 15.219], [-0.903, 2.886, 15.274], [-2.972, 8.966, 15.283], [-2.344, 7.102, 15.219], [0.057, 9.941, 15.275], [-6.419, 4.418, 15.34], [-5.941, 7.923, 15.303], [2.549, 7.458, 15.346], [0.647, 8.084, 15.269], [-0.297, 1.054, 15.334], [-2.428, 2.409, 16.484], [-1.449, 9.436, 16.491], [0.583, 3.379, 16.507], [-4.45, 8.45, 16.513], [-3.467, 5.474, 17.31], [-6.448, 4.444, 17.31], [-0.428, 6.448, 17.223], [2.581, 7.416, 17.303], [-1.319, 4.077, 18.442], [-4.323, 3.075, 18.453], [1.686, 5.075, 18.459], [-3.321, 10.09, 18.475], [-2.437, 2.426, 18.452], [-1.437, 9.441, 18.454], [0.568, 3.425, 18.463], [-4.443, 8.441, 18.469], [-1.94, 5.932, 18.464], [-4.936, 4.931, 18.5], [1.07, 6.933, 18.475], [-3.944, 11.945, 18.504], [-2.556, 7.791, 18.47], [-5.561, 6.788, 18.496], [0.453, 8.792, 18.46], [-0.554, 1.774, 18.487], [-3.42, 5.42, 19.69], [-6.451, 4.418, 19.707], [-0.427, 6.422, 19.675], [2.568, 7.42, 19.709], [-2.446, 2.451, 20.413], [-1.445, 9.463, 20.411], [0.56, 3.456, 20.421], [-4.45, 8.461, 20.43], [-0.323, 1.082, 21.634], [0.682, 8.103, 21.614], [-5.334, 6.094, 21.608], [-2.32, 7.104, 21.611], [2.566, 7.456, 21.669], [-0.432, 6.457, 21.638], [-6.459, 4.446, 21.656], [-3.446, 5.454, 21.632], [-0.939, 2.939, 21.63], [0.059, 9.956, 21.621], [-5.948, 7.95, 21.637], [-2.941, 8.957, 21.635], [-1.556, 4.802, 21.663], [-4.567, 3.799, 21.653], [1.451, 5.801, 21.679], [-3.568, 10.813, 21.685], [-2.439, 2.391, 22.83], [-1.433, 9.437, 22.83], [0.582, 3.394, 22.834], [-4.429, 8.426, 22.859]]}}, {"contact_face": "(100)", "contact_strains_percent": [-0.1, -5.5], "area_angstrom2": 80.4, "formula": "As46Ga51Ir36O86", "electron_barrier_eV": 0.95, "hole_barrier_eV": 0.27, "interface_energy_J_per_m2": -1.73, "rough_electron_barriers_at_the_semiconductors_upper_and_lower_faces_from_the_field_in_its_middle_eV": [1.16, 0.74], "k_mesh": [4, 4, 1], "largest_force_eV_per_angstrom": 0.09, "relaxation_settled": true, "thickest_mixed_layer_angstrom": 2.2, "contact_atoms": 122, "contact_atoms_over_3.6_angstrom_from_the_semiconductors": 72, "structure_from_the_learned_potential": {"lattice_angstrom": [[4.01, 8.019, 0.0], [-8.019, 4.01, 0.0], [-0.476, 0.891, 42.89]], "species": ["O", "O", "O", "O", "O", "O", "O", "O", "O", "O", "O", "O", "Ir", "Ir", "Ir", "Ir", "Ir", "Ir", "O", "O", "O", "O", "O", "O", "O", "O", "O", "O", "O", "O", "Ga", "Ga", "Ga", "Ga", "Ga", "Ga", "As", "As", "As", "O", "As", "As", "Ga", "Ga", "Ga", "Ga", "Ga", "As", "As", "As", "As", "As", "Ga", "Ga", "Ga", "Ga", "Ga", "As", "As", "As", "As", "As", "Ga", "Ga", "Ga", "Ga", "Ga", "As", "As", "As", "As", "As", "Ga", "Ga", "Ga", "Ga", "Ga", "As", "As", "As", "As", "As", "Ga", "Ga", "Ga", "Ga", "Ga", "As", "As", "As", "As", "As", "Ga", "Ga", "Ga", "Ga", "Ga", "As", "As", "As", "As", "As", "Ga", "Ga", "Ga", "Ga", "Ga", "As", "As", "As", "As", "As", "Ga", "Ga", "Ga", "Ga", "Ga", "As", "As", "As", "As", "As", "O", "Ga", "As", "Ga", "Ga", "Ga", "Ga", "O", "O", "O", "O", "O", "O", "O", "O", "O", "O", "O", "O", "Ir", "Ir", "Ir", "Ir", "Ir", "Ir", "O", "O", "O", "O", "O", "O", "O", "O", "O", "O", "O", "O", "Ir", "Ir", "Ir", "Ir", "Ir", "Ir", "O", "O", "O", "O", "O", "O", "O", "O", "O", "O", "O", "O", "Ir", "Ir", "Ir", "Ir", "Ir", "Ir", "O", "O", "O", "O", "O", "O", "O", "O", "O", "O", "O", "O", "Ir", "Ir", "Ir", "Ir", "Ir", "Ir", "O", "O", "O", "O", "O", "O", "O", "O", "O", "O", "O", "O", "Ir", "Ir", "Ir", "Ir", "Ir", "Ir"], "cartesian_positions_angstrom": [[-5.25, 7.112, -17.054], [2.123, 8.466, -17.051], [-2.549, 5.848, -17.048], [-0.574, 9.81, -17.025], [-3.206, 11.161, -17.025], [0.14, 4.489, -17.009], [-2.211, 3.107, -16.536], [2.464, 5.83, -16.499], [-2.921, 8.486, -16.496], [-4.868, 4.488, -16.481], [0.46, 1.778, -16.465], [-0.204, 7.17, -16.448], [-4.672, 8.297, -15.643], [-1.312, 1.608, -15.624], [-3.953, 2.987, -15.62], [-1.997, 7.019, -15.564], [0.739, 5.687, -15.561], [-6.593, 4.292, -15.548], [0.91, 9.473, -14.734], [-1.026, 5.541, -14.731], [-0.339, 0.162, -14.626], [-3.734, 6.916, -14.58], [1.633, 4.129, -14.571], [-5.585, 2.933, -14.454], [-4.077, 9.371, -14.155], [-3.321, 4.152, -14.107], [-0.789, 2.763, -14.079], [-6.013, 5.301, -13.913], [1.271, 6.894, -13.907], [-1.58, 7.97, -13.802], [0.974, 2.732, -13.544], [-1.609, 4.326, -13.529], [3.087, 6.85, -13.501], [0.182, 8.361, -13.438], [-4.791, 4.122, -12.968], [-3.316, 8.068, -12.957], [-4.002, 2.02, -11.574], [-4.066, 6.057, -11.452], [-3.866, 10.061, -11.404], [0.901, 5.893, -11.376], [-0.547, 4.906, -11.324], [0.145, 2.54, -11.17], [-2.081, 2.007, -10.041], [-1.876, 10.056, -10.004], [2.185, 5.937, -10.004], [-5.878, 6.17, -9.817], [-2.287, 5.846, -9.799], [2.017, 8.002, -8.64], [-1.991, 7.994, -8.592], [-5.976, 4.039, -8.548], [-2.104, 3.886, -8.394], [-5.97, 8.101, -8.396], [0.02, 7.995, -7.166], [-0.001, 0.011, -7.167], [-3.942, 8.055, -7.059], [-0.02, 4.01, -7.062], [-4.082, 3.978, -7.001], [-4.022, 1.948, -5.666], [-4.006, 6.025, -5.66], [-3.994, 10.064, -5.676], [0.0, 1.985, -5.684], [-0.003, 6.027, -5.681], [2.005, 6.015, -4.253], [-2.005, 2.005, -4.253], [-2.005, 6.015, -4.253], [-2.005, 10.024, -4.253], [-6.015, 6.015, -4.253], [2.005, 8.019, -2.835], [-2.005, 4.01, -2.835], [-2.005, 8.019, -2.835], [-6.015, 4.01, -2.835], [2.005, 4.01, -2.835], [-4.01, 8.019, -1.418], [4.01, 8.019, -1.418], [0.0, 4.01, -1.418], [0.0, 8.019, -1.418], [-4.01, 4.01, -1.418], [-4.01, 10.024, 0.0], [0.0, 2.005, 0.0], [0.0, 6.015, 0.0], [-4.01, 2.005, 0.0], [-4.01, 6.015, 0.0], [-2.005, 6.015, 1.418], [-2.005, 10.024, 1.418], [-6.015, 6.015, 1.418], [2.005, 6.015, 1.418], [-2.005, 2.005, 1.418], [-2.005, 8.019, 2.835], [-6.015, 4.01, 2.835], [2.005, 4.01, 2.835], [2.005, 8.019, 2.835], [-2.005, 4.01, 2.835], [0.0, 4.01, 4.253], [0.0, 8.019, 4.253], [-4.01, 4.01, 4.253], [-4.01, 8.019, 4.253], [0.0, 0.0, 4.253], [-0.005, 6.027, 5.665], [-3.979, 1.994, 5.687], [-4.001, 6.009, 5.691], [-4.024, 10.013, 5.648], [-0.013, 2.019, 5.658], [-2.015, 9.936, 7.04], [-6.043, 6.03, 7.077], [1.999, 6.066, 7.08], [-1.982, 6.012, 7.124], [-1.968, 2.042, 7.147], [-6.111, 3.923, 8.376], [1.926, 4.067, 8.463], [2.051, 8.055, 8.547], [-2.058, 7.988, 8.564], [-1.991, 4.05, 8.615], [-4.165, 4.107, 9.772], [0.003, 8.026, 9.926], [-4.155, 8.012, 9.942], [-3.964, 11.873, 10.005], [0.023, 4.134, 10.094], [-3.877, 2.15, 11.187], [-4.848, 5.975, 11.212], [0.714, 1.92, 11.23], [0.639, 6.166, 11.28], [-3.658, 9.856, 11.509], [-2.226, 2.451, 11.839], [-1.333, 10.291, 13.119], [-3.066, 6.519, 13.157], [-5.006, 9.239, 13.472], [-7.19, 5.162, 13.566], [0.17, 6.423, 13.588], [-1.998, 2.446, 13.675], [-6.262, 3.648, 14.019], [-4.127, 7.676, 14.084], [1.257, 4.992, 14.082], [-0.928, 1.001, 14.118], [-3.72, 2.404, 14.234], [-1.552, 6.458, 14.267], [-3.708, 5.266, 14.381], [-1.843, 9.159, 14.602], [-1.158, 3.799, 14.62], [-6.484, 6.401, 14.714], [0.796, 7.756, 14.72], [-4.529, 10.401, 14.813], [0.589, 3.864, 15.66], [-4.745, 6.548, 15.681], [-2.776, 10.58, 15.689], [2.541, 7.881, 15.705], [-0.153, 9.219, 15.716], [-2.102, 5.217, 15.713], [-2.396, 1.348, 16.595], [-7.735, 4.037, 16.592], [-5.056, 2.691, 16.605], [-0.361, 5.32, 16.61], [-5.712, 7.991, 16.608], [-3.031, 6.688, 16.622], [-0.042, 2.682, 17.088], [-5.368, 5.348, 17.101], [-2.719, 4.0, 17.109], [-3.355, 9.374, 17.127], [1.965, 6.685, 17.124], [-0.712, 8.008, 17.135], [-2.44, 7.884, 18.028], [-4.449, 3.876, 18.015], [-5.11, 9.219, 18.009], [-7.12, 5.226, 17.999], [0.228, 6.538, 18.022], [-1.778, 2.542, 18.007], [-4.184, 7.744, 18.918], [-6.194, 3.743, 18.909], [1.168, 5.062, 18.911], [-0.841, 1.066, 18.904], [-1.514, 6.399, 18.92], [-3.517, 2.396, 18.915], [-1.841, 9.086, 19.44], [-3.846, 5.072, 19.434], [-4.516, 10.422, 19.426], [-6.519, 6.409, 19.431], [0.827, 7.744, 19.436], [-1.174, 3.734, 19.432], [-2.776, 10.567, 20.331], [-4.778, 6.55, 20.336], [2.574, 7.891, 20.328], [0.569, 3.876, 20.334], [-0.1, 9.227, 20.339], [-2.106, 5.211, 20.339], [-3.035, 6.693, 21.232], [-5.044, 2.688, 21.232], [-5.712, 8.027, 21.232], [-7.715, 4.025, 21.226], [-0.363, 5.355, 21.234], [-2.365, 1.349, 21.232], [-3.372, 9.366, 21.751], [-5.37, 5.357, 21.759], [1.978, 6.694, 21.749], [-0.029, 2.685, 21.758], [-0.692, 8.033, 21.76], [-2.702, 4.017, 21.756], [-2.439, 7.888, 22.652], [-4.442, 3.874, 22.656], [-5.117, 9.22, 22.648], [-7.117, 5.211, 22.65], [0.236, 6.55, 22.654], [-1.774, 2.54, 22.655], [-4.188, 7.735, 23.535], [-6.187, 3.73, 23.549], [1.158, 5.059, 23.546], [-0.839, 1.057, 23.54], [-1.501, 6.417, 23.552], [-3.523, 2.384, 23.542], [-1.853, 9.071, 24.086], [-3.832, 5.066, 24.079], [-4.519, 10.41, 24.069], [-6.532, 6.389, 24.083], [0.836, 7.741, 24.078], [-1.183, 3.735, 24.081], [-2.781, 10.56, 24.973], [-4.776, 6.546, 24.964], [2.584, 7.892, 24.966], [0.56, 3.866, 24.979], [-0.104, 9.219, 24.978], [-2.088, 5.234, 24.979]]}, "structure_relaxed_in_r2scan": {"lattice_angstrom": [[4.01, 8.019, 0.0], [-8.019, 4.01, 0.0], [-0.483, 0.896, 42.899]], "species": ["O", "O", "O", "O", "O", "O", "O", "O", "O", "O", "O", "O", "Ir", "Ir", "Ir", "Ir", "Ir", "Ir", "O", "O", "O", "O", "O", "O", "O", "O", "O", "O", "O", "O", "Ga", "Ga", "Ga", "Ga", "Ga", "Ga", "As", "As", "As", "O", "As", "As", "Ga", "Ga", "Ga", "Ga", "Ga", "As", "As", "As", "As", "As", "Ga", "Ga", "Ga", "Ga", "Ga", "As", "As", "As", "As", "As", "Ga", "Ga", "Ga", "Ga", "Ga", "As", "As", "As", "As", "As", "Ga", "Ga", "Ga", "Ga", "Ga", "As", "As", "As", "As", "As", "Ga", "Ga", "Ga", "Ga", "Ga", "As", "As", "As", "As", "As", "Ga", "Ga", "Ga", "Ga", "Ga", "As", "As", "As", "As", "As", "Ga", "Ga", "Ga", "Ga", "Ga", "As", "As", "As", "As", "As", "Ga", "Ga", "Ga", "Ga", "Ga", "As", "As", "As", "As", "As", "O", "Ga", "As", "Ga", "Ga", "Ga", "Ga", "O", "O", "O", "O", "O", "O", "O", "O", "O", "O", "O", "O", "Ir", "Ir", "Ir", "Ir", "Ir", "Ir", "O", "O", "O", "O", "O", "O", "O", "O", "O", "O", "O", "O", "Ir", "Ir", "Ir", "Ir", "Ir", "Ir", "O", "O", "O", "O", "O", "O", "O", "O", "O", "O", "O", "O", "Ir", "Ir", "Ir", "Ir", "Ir", "Ir", "O", "O", "O", "O", "O", "O", "O", "O", "O", "O", "O", "O", "Ir", "Ir", "Ir", "Ir", "Ir", "Ir", "O", "O", "O", "O", "O", "O", "O", "O", "O", "O", "O", "O", "Ir", "Ir", "Ir", "Ir", "Ir", "Ir"], "cartesian_positions_angstrom": [[-5.248, 7.105, -17.042], [2.12, 8.463, -17.037], [-2.543, 5.845, -17.037], [-0.569, 9.819, -17.014], [-3.213, 11.17, -17.015], [0.139, 4.493, -17.005], [-2.2, 3.109, -16.527], [2.453, 5.821, -16.481], [-2.914, 8.496, -16.474], [-4.872, 4.488, -16.442], [0.452, 1.789, -16.468], [-0.204, 7.185, -16.446], [-4.664, 8.298, -15.641], [-1.305, 1.616, -15.62], [-3.939, 2.994, -15.606], [-1.991, 7.031, -15.563], [0.726, 5.703, -15.56], [-6.599, 4.311, -15.536], [0.922, 9.469, -14.741], [-1.038, 5.538, -14.739], [-0.354, 0.145, -14.644], [-3.729, 6.901, -14.589], [1.623, 4.124, -14.628], [-5.588, 2.938, -14.476], [-4.086, 9.364, -14.14], [-3.321, 4.135, -14.084], [-0.772, 2.767, -14.084], [-6.038, 5.296, -13.883], [1.262, 6.888, -13.917], [-1.575, 7.973, -13.796], [0.988, 2.755, -13.531], [-1.605, 4.322, -13.525], [3.082, 6.843, -13.49], [0.184, 8.363, -13.435], [-4.808, 4.112, -12.969], [-3.324, 8.048, -12.969], [-4.011, 2.012, -11.57], [-4.073, 6.05, -11.446], [-3.883, 10.04, -11.383], [0.916, 5.892, -11.366], [-0.544, 4.932, -11.32], [0.15, 2.573, -11.157], [-2.084, 2.026, -10.041], [-1.882, 10.053, -9.997], [2.185, 5.938, -9.976], [-5.88, 6.17, -9.8], [-2.285, 5.865, -9.789], [2.014, 8.012, -8.638], [-2.0, 8.004, -8.58], [-5.978, 4.035, -8.541], [-2.104, 3.898, -8.398], [-5.974, 8.103, -8.379], [0.02, 8.005, -7.161], [-0.005, 0.012, -7.164], [-3.944, 8.058, -7.044], [-0.026, 4.008, -7.06], [-4.082, 3.979, -7.0], [-4.024, 1.952, -5.662], [-4.005, 6.026, -5.66], [-3.994, 10.07, -5.672], [-0.0, 1.986, -5.686], [-0.004, 6.03, -5.685], [2.005, 6.015, -4.253], [-2.005, 2.005, -4.253], [-2.005, 6.015, -4.253], [-2.005, 10.024, -4.253], [-6.015, 6.015, -4.253], [2.005, 8.019, -2.835], [-2.005, 4.01, -2.835], [-2.005, 8.019, -2.835], [-6.015, 4.01, -2.835], [2.005, 4.01, -2.835], [-4.01, 8.019, -1.418], [4.01, 8.019, -1.418], [0.0, 4.01, -1.418], [0.0, 8.019, -1.418], [-4.01, 4.01, -1.418], [-4.01, 10.024, 0.0], [0.0, 2.005, 0.0], [0.0, 6.015, 0.0], [-4.01, 2.005, 0.0], [-4.01, 6.015, 0.0], [-2.005, 6.015, 1.418], [-2.005, 10.024, 1.418], [-6.015, 6.015, 1.418], [2.005, 6.015, 1.418], [-2.005, 2.005, 1.418], [-2.005, 8.019, 2.835], [-6.015, 4.01, 2.835], [2.005, 4.01, 2.835], [2.005, 8.019, 2.835], [-2.005, 4.01, 2.835], [0.0, 4.01, 4.253], [0.0, 8.019, 4.253], [-4.01, 4.01, 4.253], [-4.01, 8.019, 4.253], [0.0, 0.0, 4.253], [0.009, 6.026, 5.662], [-3.973, 1.992, 5.682], [-3.994, 6.008, 5.69], [-4.019, 10.012, 5.647], [-0.001, 2.019, 5.655], [-2.007, 9.925, 7.035], [-6.032, 6.032, 7.083], [2.009, 6.059, 7.086], [-1.968, 6.007, 7.113], [-1.959, 2.037, 7.131], [-6.1, 3.918, 8.365], [1.951, 4.059, 8.478], [2.071, 8.052, 8.534], [-2.029, 7.983, 8.553], [-1.964, 4.041, 8.59], [-4.131, 4.092, 9.734], [0.034, 8.025, 9.911], [-4.104, 7.997, 9.939], [-3.944, 11.859, 10.004], [0.034, 4.102, 10.096], [-3.858, 2.152, 11.18], [-4.81, 5.95, 11.192], [0.744, 1.904, 11.219], [0.652, 6.15, 11.258], [-3.607, 9.847, 11.507], [-2.198, 2.501, 11.81], [-1.332, 10.304, 13.106], [-3.089, 6.556, 13.147], [-5.03, 9.269, 13.426], [-7.182, 5.175, 13.542], [0.162, 6.436, 13.55], [-1.988, 2.465, 13.642], [-6.263, 3.661, 14.016], [-4.15, 7.7, 14.069], [1.24, 5.01, 14.093], [-0.926, 1.019, 14.104], [-3.704, 2.408, 14.213], [-1.557, 6.462, 14.245], [-3.707, 5.296, 14.389], [-1.844, 9.173, 14.602], [-1.162, 3.804, 14.628], [-6.494, 6.411, 14.727], [0.787, 7.755, 14.723], [-4.544, 10.412, 14.804], [0.586, 3.88, 15.647], [-4.756, 6.571, 15.655], [-2.791, 10.596, 15.663], [2.536, 7.897, 15.681], [-0.152, 9.228, 15.69], [-2.098, 5.231, 15.681], [-2.398, 1.352, 16.574], [-7.748, 4.051, 16.57], [-5.068, 2.695, 16.562], [-0.363, 5.324, 16.598], [-5.724, 8.004, 16.597], [-3.036, 6.699, 16.573], [-0.053, 2.689, 17.065], [-5.38, 5.356, 17.065], [-2.73, 3.999, 17.066], [-3.369, 9.378, 17.094], [1.959, 6.694, 17.1], [-0.718, 8.008, 17.1], [-2.451, 7.881, 17.991], [-4.462, 3.875, 17.975], [-5.118, 9.224, 17.989], [-7.13, 5.23, 17.974], [0.221, 6.542, 17.999], [-1.788, 2.544, 17.981], [-4.191, 7.748, 18.897], [-6.202, 3.746, 18.885], [1.163, 5.072, 18.902], [-0.848, 1.072, 18.891], [-1.524, 6.401, 18.897], [-3.53, 2.397, 18.889], [-1.853, 9.08, 19.422], [-3.86, 5.067, 19.414], [-4.526, 10.421, 19.417], [-6.53, 6.408, 19.416], [0.817, 7.743, 19.426], [-1.186, 3.732, 19.418], [-2.784, 10.566, 20.321], [-4.788, 6.55, 20.324], [2.564, 7.892, 20.322], [0.559, 3.877, 20.326], [-0.111, 9.228, 20.327], [-2.117, 5.21, 20.326], [-3.044, 6.696, 21.227], [-5.052, 2.691, 21.224], [-5.718, 8.031, 21.228], [-7.722, 4.027, 21.222], [-0.373, 5.358, 21.228], [-2.374, 1.352, 21.225], [-3.379, 9.372, 21.751], [-5.381, 5.358, 21.754], [1.97, 6.696, 21.751], [-0.038, 2.685, 21.754], [-0.703, 8.038, 21.756], [-2.711, 4.022, 21.754], [-2.449, 7.89, 22.655], [-4.452, 3.877, 22.657], [-5.123, 9.221, 22.654], [-7.127, 5.21, 22.652], [0.226, 6.552, 22.653], [-1.781, 2.542, 22.656], [-4.199, 7.727, 23.548], [-6.198, 3.727, 23.56], [1.152, 5.06, 23.554], [-0.853, 1.052, 23.549], [-1.514, 6.414, 23.556], [-3.53, 2.387, 23.549], [-1.861, 9.077, 24.098], [-3.843, 5.061, 24.096], [-4.53, 10.408, 24.093], [-6.541, 6.387, 24.097], [0.821, 7.744, 24.09], [-1.186, 3.74, 24.09], [-2.791, 10.562, 25.0], [-4.789, 6.534, 24.994], [2.567, 7.888, 24.99], [0.554, 3.868, 24.994], [-0.115, 9.224, 24.994], [-2.095, 5.234, 24.994]]}}], "notes_on_the_results": {"notes": ["the chemical potentials given are in the middle of the range that the two crystals allow; the search could add or remove atoms at those, as if from a reservoir, and the interface energy includes what that gained; had the two crystals been their only source, with pure elements left over, the same cells would give about −0.2 J/m², or less if those elements reacted in turn", "at hole barriers under 0.05 eV the Fermi level is inside r²SCAN's own valence band, whose holes may hold the barrier up", "in all of its cells the two crystals have mixed, so the interface isn't abrupt: the barrier there is that of the mixed layer found, and not of the contact's own crystal and face, and the interface energy includes the heat of that reaction, as far as this thin cell and short search let it go", "the calculated gap is 0.2 to 0.4 eV narrower than the measured one"]}, "run_times": ["structure search with the learned potential PET-MAD, 3 runs (182 to 219 atoms): 720 to 1,058 s each on 16 vCPUs (AMD EPYC, Intel Xeon).", "r²SCAN relaxation in our DFT code, 2 runs (192 to 219 atoms): 298 to 631 s each on 16 vCPUs (AMD EPYC).", "r²SCAN single point in our DFT code (192 atoms): 880 s on 60 vCPUs (Intel Xeon).", "r²SCAN single point in our DFT code (219 atoms): 223 s on 60 vCPUs (AMD EPYC)."]}